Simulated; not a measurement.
{"formula": "Gd3ONS2", "space_group": "C2/m", "property": "band gap", "method": {"name": "HSE06, without phonons or spin–orbit coupling", "program": "dft", "known_error": "In our tests on 150 semiconductors to which it gave 1 to 4 eV, HSE06 missed the measured gap by 0.3 eV on average, and was up to about 1 eV too narrow in ionic ones."}, "notes": ["Whether the gap is direct is judged in the zone of the magnetic cell, which is twice as large as the crystal's primitive cell and folds its bands.", "HSE06 with spin–orbit coupling isn't set up here for magnets.", "The remaining notes are on the crystal's structure and ground state.", "r²SCAN can choose the wrong magnetic order, or give one to a crystal that really has none."], "caution": "The crystal's structure or ground state is in some doubt; see the notes after the results.", "values": {"band_gap_eV": 3.03, "gap_type": "indirect", "least_direct_gap_eV": 3.1, "band_gap_with_spin_orbit_eV": null}, "structure": {"cell": {"a": 15.258, "b": 3.878, "c": 9.627, "beta": 99.11}, "sites": [["Gd", "4i", 0.0504, 0, 0.2655], ["Gd", "4i", 0.1982, 0, 0.6714], ["Gd", "4i", 0.3878, 0, 0.0533], ["O", "4i", 0.4619, 0, 0.8599], ["N", "4i", 0.097, 0, 0.8068], ["S", "4i", 0.2138, 0, 0.1527], ["S", "4i", 0.3662, 0, 0.5278]], "relaxed_in": "r²SCAN", "starting_structure": "a calculated one, made by putting other elements into a structure from the Materials Project or the Crystallography Open Database and relaxing it with the learned potential PET-OMat"}, "ground_state": {"method": "r²SCAN", "program": "dft", "energy_above_hull_meV_per_atom": 5, "band_gap_eV": 2.33, "magnetic_order": "antiferromagnetic", "kind_of_order_is_decided_in_this_method": false}, "notes_on_the_results": {"notes": ["The remaining notes are on the crystal's structure and ground state.", "The magnetic order is undecided, since the lowest states are too close to rank with confidence."]}, "run_times": {"this_property": ["HSE06 single point with band energies (28 atoms, 20 k-points, bands at 6 k-points, spin-polarised): 2.5 min on 32 vCPUs (Intel Xeon)."]}}